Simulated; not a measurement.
{"formula": "Nb5VMo6", "space_group": "Immm", "property": "Bader charges", "method": {"name": "r²SCAN, with Bader's analysis of the density", "program": "our DFT code", "known_error": "In our tests on over 100 crystals, our DFT code's and VASP's mean charges of an element differed by 0.01 e in the median, and by about 0.3 e at most, in perchlorates, where our DFT code's match a calculation with all the electrons."}, "notes": ["A Bader charge is not an oxidation state: in a salt it's usually smaller, and in an alloy it also counts how the atoms share the space.", "Our own script averages the atoms' charges, and gives any maximum of the density on a bond between two like atoms of a non-metal or metalloid to those atoms.", "Electrons between the atoms, as in an electride, count as an atom's unless the density has a maximum there."], "values": {"mean_charges_e": {"Nb": 0.56, "V": 0.68, "Mo": -0.58}, "mean_basin_volumes_Å3": {"Nb": 14.9, "V": 11.5, "Mo": 18.2}}, "structure": {"cell": {"a": 4.518, "b": 6.389, "c": 13.548}, "sites": [["Nb", "2a", 0, 0, 0], ["Nb", "4i", 0, 0, 0.3352], ["Nb", "4j", 0.5, 0, 0.1666], ["V", "2d", 0.5, 0, 0.5], ["Mo", "4h", 0, 0.2455, 0.5], ["Mo", "8l", 0, 0.2523, 0.1647]], "relaxed_in": "r²SCAN", "starting_structure": "a calculated one from the Alexandria database"}, "ground_state": {"method": "r²SCAN", "program": "our DFT code", "energy_above_hull_meV_per_atom": 19, "magnetic_order": "none"}, "run_times": {"this_property": ["Our DFT code, r²SCAN single point with Bader charges (12 atoms, 480 k-points): 17 s on 16 vCPUs (AMD EPYC)."]}}